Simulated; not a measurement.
{"formula": "Zn2SnSe4", "space_group": "I-42m", "property": "lattice thermal conductivity", "of": {"temperature_K": 300}, "method": {"name": "the phonons' Boltzmann equation with three-phonon, four-phonon and isotope scattering, and wave-like tunnelling between branches, on forces from r²SCAN+rVV10", "program": "The DFT code, phono3py 4.13 and FourPhonon 1.3, with our own scripts for the force constants", "known_error": "In our test of r²SCAN near 300 K on 44 crystals that are bonded in three dimensions, it lay typically 13% above single crystals' measured values and 50% above polycrystals', and one in ten was off by a factor of 2."}, "notes": ["The crystal is taken as perfectly ordered, and any mixing of its elements on one kind of site, as in a solid solution, would usually lower the conductivity, and greatly if their masses differ widely.", "The conductivity is a mean over directions, for the perfect lattice as it is at 0 K, whether or not that survives to this temperature.", "The force constants were fitted to the forces in 148 randomly displaced supercells, with Born charges found by perturbation theory with r²SCAN.", "The strongest bonds set the cubic forces' share, which says little of a loosely held atom.", "The carriers' medians are weighted by the heat that each mode carries, and that of the free path needn't be the product of the other two. These medians follow whichever modes still carry the heat, so more scattering can raise them.", "Branches are counted from the lowest at each wavevector.", "The phonons' mesh has 1,694 wavevectors, and a listed mode's share of the heat is that of all its equivalent wavevectors together. The modes nearest Γ also stand for the longer waves that the mesh misses, so their shares, and those of the lowest frequencies, depend on the mesh.", "Tunnelling between branches is in the conductivity, and is left out of the shares of the heat and of the medians.", "The grains' walls are taken to scatter every phonon. The values by axis within one grain include tunnelling.", "Wavevectors q are in the reciprocal axes of the conventional cell.", "The values leave out spin–orbit coupling.", "The remaining notes are on the crystal's structure and ground state.", "The gap in r²SCAN+rVV10 is typically 20 to 30% too narrow, by our tests.", "With spin–orbit coupling a gap in r²SCAN+rVV10 is usually too narrow, so it needn't be nearer the real one than the gap without."], "structure": {"cell": {"a": 5.627, "c": 11.143}, "sites": [["Zn", "4d", 0, 0.5, 0.25], ["Sn", "2a", 0, 0, 0], ["Se", "8i", 0.229, 0.229, 0.378]], "relaxed_in": "r²SCAN+rVV10", "starting_structure": "a calculated one, made by putting other elements into a structure from the Materials Project or the Crystallography Open Database and relaxing it with the learned potential PET-OMat"}, "values": {"conductivity_W_per_m_K": 5.6, "conductivity_by_axis_W_per_m_K": {"a": 4.9, "b": 4.9, "c": 7.2}, "isotopically_pure_conductivity_W_per_m_K": 5.8, "conductivity_in_100_nm_grains_W_per_m_K": 3.1, "conductivity_by_axis_within_one_100_nm_grain_W_per_m_K": {"a": 2.7, "b": 2.7, "c": 3.9}, "frequency_below_which_heat_is_carried_in_100_nm_grains_cm-1": {"50%": 45, "90%": 83}, "percent_of_heat_by_the_lowest_three_branches_in_100_nm_grains": 78, "lattice_thermal_diffusivity_mm2_per_s": 3.6, "isochoric_heat_capacity_MJ_per_m3_K": 1.56, "heat_carriers": {"median_free_path_nm": 73, "median_speed_km_per_s": 1.9, "median_lifetime_ps": 37, "percent_of_heat_capacity_that_carries_half_the_heat": 1.4}, "frequency_below_which_heat_is_carried_cm-1": {"50%": 37, "90%": 71}, "percent_of_heat_by_frequency_cm-1": {"0 to 20": 19, "20 to 30": 18, "30 to 40": 20, "40 to 50": 19, "50 to 60": 8, "60 to 70": 5, "70 to 80": 3, "80 to 90": 3, "over 90": 4}, "percent_of_heat_by_branch": {"1": 34, "2": 27, "3": 25, "4": 2, "5": 3, "6": 2, "7 to 21": 6}, "modes_that_carry_the_most_heat": [{"branch": 3, "at": "q = (1/11, 0, 1/7)", "equivalent_wavevectors": 8, "frequency_cm-1": 26, "speed_km_per_s": 3.6, "lifetime_ps": 70, "percent_of_heat": 2.9}, {"branch": 3, "at": "q = (1/11, 0, 0)", "equivalent_wavevectors": 4, "frequency_cm-1": 17, "speed_km_per_s": 3.1, "lifetime_ps": 140, "percent_of_heat": 2.8}, {"branch": 3, "at": "q = (0, 0, 1/7)", "equivalent_wavevectors": 2, "frequency_cm-1": 15, "speed_km_per_s": 3.5, "lifetime_ps": 280, "percent_of_heat": 2.4}, {"branch": 1, "at": "q = (1/11, 0, 1/7)", "equivalent_wavevectors": 8, "frequency_cm-1": 11, "speed_km_per_s": 1.6, "lifetime_ps": 250, "percent_of_heat": 2.2}, {"branch": 1, "at": "q = (1/11, 0, 0)", "equivalent_wavevectors": 4, "frequency_cm-1": 12, "speed_km_per_s": 2.2, "lifetime_ps": 170, "percent_of_heat": 1.8}, {"branch": 2, "at": "q = (1/11, 0, 0)", "equivalent_wavevectors": 4, "frequency_cm-1": 13, "speed_km_per_s": 2.3, "lifetime_ps": 150, "percent_of_heat": 1.6}, {"branch": 3, "at": "q = (1/11, 1/11, 0)", "equivalent_wavevectors": 4, "frequency_cm-1": 27, "speed_km_per_s": 3.3, "lifetime_ps": 84, "percent_of_heat": 1.5}, {"branch": 3, "at": "q = (1/11, 1/11, 1/7)", "equivalent_wavevectors": 8, "frequency_cm-1": 34, "speed_km_per_s": 3.6, "lifetime_ps": 39, "percent_of_heat": 1.5}], "heat_capacity_weighted_anharmonic_linewidth_percent_of_frequency": 0.89, "cubic_forces_at_classical_thermal_displacements_percent_of_harmonic": 19, "four_phonon_percent_of_heat_carrying_phonons_scattering": 10, "tunnelling_percent_of_conductivity": 1}, "ground_state": {"method": "r²SCAN+rVV10", "program": "dft", "energy_above_hull_meV_per_atom": 25, "magnetic_order": "none"}, "notes_on_the_results": {"notes": ["The conductivity would be 11% higher without four-phonon scattering, and unchanged in the relaxation-time approximation.", "Our own correction for the longest sound waves, which phono3py's mesh samples poorly, gives 9% of the conductivity.", "By the fitted force constants, the lowest optical mode at Γ is 73 cm⁻¹, moving the atoms mostly perpendicular to c, with 54% of its kinetic energy on Se, 31% on Zn and 14% on Sn; and the lowest mode of the waves that double the cell, at q = (1/2, 1/2, 0), is 37 cm⁻¹, with 48% of its kinetic energy on Se, 29% on Sn and 23% on Zn. Under 40 cm⁻¹ the fit can be off by tens of cm⁻¹, and can hide a weak instability. A mode can be low because its atoms are heavy, so these shares needn't show which atom is held most loosely.", "A separate calculation of its harmonic spectrum, by frozen waves, found no imaginary mode at its own wavevectors."]}, "run_times": {"this_property": ["Drawing of randomly displaced supercells: 1 s on 4 vCPUs (AMD EPYC).", "r²SCAN+rVV10 single point, 112 runs: from 7 s (21 atoms, 18 k-points) to 16 s (35 atoms, 16 k-points) on 16 vCPUs, summing to 19 min.", "r²SCAN+rVV10 single point, 40 runs: from 16 s (21 atoms, 9 k-points) to 26 s (28 atoms, 2×2×2 k-mesh) on 4 vCPUs (AMD EPYC), summing to 13 min.", "r²SCAN DFPT permittivity and Born charges with their ground state (7 atoms, 147 k-points, further k-points of its own for the field's response): 22 s on 16 vCPUs (AMD EPYC).", "phono3py and FourPhonon, phonon Boltzmann transport with three-phonon scattering and randomly sampled four-phonon processes, after a fit of force constants to given forces (7 atoms, 1,694 three-phonon q-points): 4.4 min on 16 vCPUs (AMD EPYC).", "Together these used 7.1 vCPU-hours."]}}